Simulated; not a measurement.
{"formula": "BaRhSn3", "space_group": "I4mm", "property": "optical response and colour of a metal", "method": {"name": "r²SCAN", "program": "dft", "known_error": "In our tests on 21 metals, its reflectance near 633 nm missed the measured one by 4 percentage points in the median, but by 19 to 28 in copper, TiN and AuAl₂, and in an earlier test by 38 in VN."}, "notes": ["The spectrum is that of independent particles, without local fields or spin–orbit coupling. The free electrons' damping isn't calculated, but taken as 0.1 eV. The transitions between bands are smeared by 0.1 eV, and their lifetimes, which would smooth peaks and dips, are left out.", "A reflectance is a flat surface's at normal incidence, and the colour is that of its mirror reflection in daylight. They and ε are means over polarisations. The film is free-standing and has that mean ε, and the sunlight is AM1.5G. The sphere is far smaller than the wavelength, and a value for a range is a mean over photon energy. The dip is the lowest clear local minimum from 390 to 750 nm, and its place is only rough.", "The lowest plasmon is taken as the first energy at which ε₁ rises through zero with an ε₂ under 2, or under 5 if that zero is sharp. The strongest peak of energy loss can lie far higher. Over 8 eV ε₁ often grazes zero, so the plasmon can be many eV wide, and another zero could have counted. Its energy hasn't been tested against measurement."], "structure": {"cell": {"a": 4.882, "c": 11.161}, "sites": [["Ba", "2a", 0, 0, 0], ["Rh", "2a", 0, 0, 0.3443], ["Sn", "2a", 0, 0, 0.5766], ["Sn", "4b", 0, 0.5, 0.2502]], "relaxed_in": "r²SCAN", "starting_structure": "a calculated one, made by putting other elements into a structure from the Materials Project or the Crystallography Open Database and relaxing it with the learned potential PET-OMat"}, "values": {"unscreened_plasma_energy_of_free_electrons_eV": 3.66, "least_unscreened_plasma_energy_over_polarisations_eV": 3.45, "polarisation_of_plasmon_and_onset": "along c", "lowest_plasmon_eV": 12.44, "interband_onset_eV": null, "reflectance_percent": {"450 nm": 49, "550 nm": 47, "633 nm": 49, "650 nm": 50}, "permittivity_at_633_nm": {"ε1": 0.07, "ε2": 14}, "dip_in_reflectance": {"wavelength_nm": 560, "reflectance_percent": 47}, "interband_ε2": {"0.5 eV": 52, "0.75 eV": 48, "1 eV": 57, "1.25 eV": 30, "1.5 eV": 17, "2 eV": 14, "3 eV": 12, "5 eV": 7.7}, "colour_CIELAB": {"L*": 75, "a*": 0, "b*": -1, "C*": 1}, "sunlight_absorbed_by_an_opaque_piece_percent": 41, "daylight_through_a_10_nm_film_percent": 29, "width_of_hyperbolic_range_eV": 0.0, "absorption_of_a_small_sphere_in_water_um2_per_um3": {"400 to 700 nm": 18, "700 to 1350 nm": 5.7}, "mean_interband_ε2_from_800_to_2500_nm": 40}, "ground_state": {"method": "r²SCAN", "program": "dft", "energy_above_hull_meV_per_atom": 0, "magnetic_order": "none"}, "notes_on_the_results": {"notes": ["The free electrons' plasma energy is 3.66 eV (3.4 across c and 4.1 along c). The plasmon is given for light polarised along c, where the crystal conducts best. That polarisation's ε₁ first rises through zero at 1.37 eV, but with an ε₂ of 19 that is too damped to count as a plasmon. The lowest zero that is sharp, or has little loss, is the plasmon at 12.44 eV.", "For light polarised along c, the ε₂ of the transitions between bands is already over 1 at 0.3 eV, the lowest energy that is looked at, so no onset is given. A clear window, in which it stays under 1 just above the plasmon, is looked for only where the plasmon lies under 5 eV.", "At 633 nm, by axis, ε is −1.9 + 11i across c and 4.0 + 20i along c. Depending on the polarisation, it reflects 48% across c and 51% along c, a contrast of 3 points.", "The absorption of a small sphere of it in water has no strong, clear peak between 0.5 and 5 eV, but rises to 69 μm² per μm³ by 5 eV. The sphere's plasmon needs ε₁ near −3.5 and a small ε₂.", "From 1.37 eV to 2.09 eV, ε₁ is negative for one polarisation and positive for another, and that is the widest of several such stretches. But to count as hyperbolic it has to be larger in size than ε₂ in both, and no such range is 0.05 eV wide. Within that stretch it comes nearest at 1.76 eV, where ε is −7.0 + 11i across c and 5.5 + 18i along c."]}, "run_times": {"this_property": ["r²SCAN single point with independent-particle optics (5 atoms, 512 k-points, 48 empty bands, k·p interpolation between the k-points): 7.3 min on 4 vCPUs (AMD EPYC)."]}}